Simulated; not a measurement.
{"fragment": "cyclo[C(O)CH2CH2CHCHCH2CH2CH]", "formula": "C8H11O", "face": "Pt(111)", "about": "Part of a network of reactions for the thermal atomic layer deposition of Pt on itself. The slab was cut from the crystal at rev-vdW-DF2's lattice (a = 3.954 Å), and is 6.8 Å thick, with its lowest 50% of atoms held. In rev-vdW-DF2's tests of this slab with Cl, CO and an adatom, a finer k-mesh than the energies' moved an energy of adsorption by up to 0.02 eV (1.5%), a wider cell (where the site was the same) by 0.03 eV (1.7%), and more held layers by 0.04 eV (2.7%), where the percentages are of those energies' mean size.", "method": "Plane-wave PAW DFT. rev-vdW-DF2 made the structures and vibrations, from starts that learned potentials proposed, and r²SCAN+rVV10, optB88-vdW and RPBE are single points on those structures. optB88-vdW is close kin to rev-vdW-DF2, so their agreement shows little, and RPBE has no dispersion, so it binds large fragments too weakly. A star marks what is adsorbed. Each fragment is alone in its cell on a clean face, where a film that grows is crowded and rough. Energies are electronic, with no zero-point energy unless they say so. The slab is Pt76, with its lowest 38 atoms held, in a cell of 1.29 nm² by 25 Å, with a dipole correction. Its k-mesh is 2×2 shifted for structures and 3×3 shifted for energies, which are extrapolated from a Gaussian smearing of 0.2 eV. Each energy had a search for lower electronic states. rev-vdW-DF2's also tested for a magnet, and the other methods have spin only where it found one. Free molecules and solids were relaxed in rev-vdW-DF2 too, in cells and meshes of their own, and each method has one cutoff for them and the slab. Atoms count as bonded within 1.22 times the sum of their covalent radii plus 0.1 Å, and hollows of different stacking aren't told apart. Wavenumbers are with the slab held still, so by the reduced mass the stretch of a bond to one of its atoms is too low, by up to about half where that atom is much the lighter.", "search": "The learned potential PET-MAD relaxed 112 starts, which were made by docking it at random sites. It then tried 96 changes to the lowest. Another learned potential relaxed 144 more starts. DFT relaxed 5 of the proposed structures.", "known_errors": ["Against 9 binding energies of H, O and small molecules on Ru, Rh and Ir, derived from measurements, the mean absolute error was 0.33 eV (29% of the mean size) in rev-vdW-DF2, 0.49 (43%) in r²SCAN+rVV10, 0.33 (29%) in optB88-vdW and 0.29 (25%) in RPBE. In rev-vdW-DF2, all of them were too strong. RPBE's error is mostly that of NH₃ and two alkanes, which it binds too weakly or not at all. In rev-vdW-DF2, 7 differences between them of over 0.2 eV (0.61 on average) were 25% off, and 100% had the right sign. So rev-vdW-DF2 missed our pass mark (0.2 eV and 25%, with differences under 50% off and 85% right in sign). Trends between faces are barely tested. No measured case had a halogen, a precursor or a large ligand, or was on Mo or a compound.", "A random 75 early fragments were searched again, about three times as hard and from another seed. In rev-vdW-DF2 that found a state over 0.1 eV lower (3% of a mean formation energy) in 6 of them, by at most 0.8 eV. The larger ones among them had had about 50 to 65 starts on PET-MAD, where later ones have 112."], "first_starts_that_became_something_else_on_PET-MAD": {"[O][C]1[CH2][CH2][CH]2[CH][CH2][CH2][CH]12*": 4, "cyclo[C(O)CH2CH2CH2CCHCH2CH2]*": 1, "[O][C]1[CH2][CH2][CH][CH]2[CH2][CH2][CH]12*": 1, "cyclo[C(O)CH2CH2CHCHCH2CHCH]* + H*": 1, "others": 1}, "formation_energy_eV": {"reaction": "H2O(g) + 8 CH4(g) → cyclo[C(O)CH2CH2CHCHCH2CH2CH]* + 11.5 H2(g)", "rev-vdW-DF2": 6.88, "r²SCAN+rVV10": 7.43, "optB88-vdW": 6.82, "RPBE": 10.26, "range": "3.44 eV, 44% of their mean size (0.61 eV without RPBE)", "signs": "agree"}, "in_rev-vdW-DF2": {"bonded": "O to 1 Pt; C to 1 Pt (×3)", "bonds_to_the_slab_Å": {"O1–Pt(s)": [2.12], "C3–Pt(s)": [2.11], "C11–Pt(s)": [2.12], "C13–Pt(s)": [2.15]}, "own_bonds_Å": {"O1–C2": 1.26, "C2–C3": 1.47, "C3–C5": 1.52, "C5–C8": 1.54, "C8–C11": 1.52, "C11–C13": 1.51, "C13–C15": 1.53, "C2–C18": 1.49, "C15–C18": 1.55}, "bader_charge_e": -0.01, "bader_charges_e": {"O1": -1.04, "C2": 0.81, "C3": -0.08, "C5": 0.04, "C8": 0.04, "C11": -0.04, "C13": -0.06, "C15": 0.05, "C18": 0.03}, "work_function_eV": {"clean": 5.95, "with_it": 4.59}, "d_band_centre_of_the_bonded_atoms_when_clean_eV": -2.18, "largest_move_of_a_slab_atom_Å": 0.26, "wavenumbers_cm-1": "84 101 116 173 195 235 245 266 300 313 368 412 473 532 553 611 649 673 746 760 796 822 834 903 936 956 974 1000 1009 1060 1094 1115 1155 1163 1182 1201 1227 1249 1255 1294 1298 1322 1337 1345 1403 1408 1421 1447 1476 2809 2830 2873 2884 2895 2909 2912 2965 2972 2980 3038", "poses_and_their_eV_above_it_on_the_structures_mesh": [["O to 1 Pt; C to 1 Pt (×3)", 0.0], ["O to 1 Pt; C to 1 Pt (×3)", 0.11], ["O to 1 Pt; C to 1 Pt (×3)", 0.17], ["O to 1 Pt; C to 1 Pt (×3)", 0.23], ["O to 1 Pt; C to 1 Pt (×4)", 0.26]], "structure_Å": "O1 0.00 0.00 2.17; C2 0.75 0.87 2.69; C3 2.09 1.21 2.20; H4 2.65 0.24 2.19; C5 2.90 2.25 2.97; H6 3.14 1.84 3.97; H7 3.87 2.34 2.45; C8 2.32 3.67 3.15; H9 3.16 4.38 3.13; H10 1.89 3.76 4.17; C11 1.25 4.22 2.22; H12 1.16 5.30 2.41; C13 -0.14 3.62 2.20; H14 -0.86 4.46 2.11; C15 -0.68 2.76 3.34; H16 -1.66 2.37 3.03; H17 -0.87 3.44 4.20; C18 0.17 1.57 3.87; H19 -0.50 0.88 4.41; H20 0.95 1.92 4.56; Pt(s) -0.10 -0.13 0.05; Pt(s) 2.13 1.56 0.12; Pt(s) 1.83 4.34 0.19; Pt(s) -0.42 2.77 0.25"}, "run_times": ["a search for a fragment's poses with the learned potential PET-MAD (96 atoms): 1,409 s on 16 vCPUs (Intel Xeon).", "relaxations with a learned potential, and not DFT (96 atoms): 40 s on one shared H100.", "rev-vdW-DF2 relaxation of a slab, 6 runs (76 to 96 atoms): 85 to 304 s each on 16 vCPUs (AMD EPYC, Intel Xeon).", "rev-vdW-DF2 single point on a slab, with a search for lower electronic states, 3 runs (76 to 96 atoms): 26 to 758 s each on 16 vCPUs (AMD EPYC).", "r²SCAN+rVV10 single point on a slab, with a search for lower electronic states, 2 runs (76 to 96 atoms): 201 to 292 s each on 16 vCPUs (AMD EPYC).", "optB88-vdW single point on a slab, with a search for lower electronic states, 2 runs (76 to 96 atoms): 106 to 129 s each on 16 vCPUs (AMD EPYC).", "RPBE single point on a slab, with a search for lower electronic states, 2 runs (76 to 96 atoms): 88 to 99 s each on 16 vCPUs (Intel Xeon).", "rev-vdW-DF2 force constants of an adsorbate by finite differences in the DFT code, 4 runs (96 atoms): 759 to 1,490 s each on 16 vCPUs (AMD EPYC, Intel Xeon)."]}